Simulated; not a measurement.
{"formula": "Mn3Co2RhAs3", "space_group": "Amm2", "property": "magnetic moments under pressure", "method": {"name": "r²SCAN, from cells of slightly less and more volume with the shape and atoms relaxed, at 0 K", "program": "dft", "known_error": "In our tests of r²SCAN on three strongly magnetic metals, the net moment's fall with pressure was within 12% of the measured one in two of them, but three times too small in YFe₂, and in 29 crystals whose d ln m/d ln V was 1 or more, another meta-GGA found no magnetic order in half, and typically differed by a factor of two in the rest."}, "notes": ["r²SCAN can give V, Cr or Mn moments that are too large, or that the real metal lacks, and may then make it far too soft. In one test, on ten metals in which a third or more of the atoms were of those elements and had at least 1 μB, three bulk moduli were 24 to 43% below the measured ones, and the rest within 18%.", "The remaining notes are on the crystal's structure and ground state.", "r²SCAN puts the magnetic metals Cr, Fe and Co too low in energy beside many of their compounds, so one that has been made can seem unstable, most of all where that element is among its competing phases.", "r²SCAN can give a metal moments that are too large, or that the real one lacks, and can choose the wrong order.", "r²SCAN's large moments on Mn made several metals' volumes over 5% too large in our tests."], "structure": {"cell": {"a": 3.645, "b": 10.77, "c": 6.345}, "sites": [["Mn", "2a", 0, 0, 0], ["Mn", "4d", 0, 0.2023, 0.3784], ["Co", "4e", 0.5, 0.1296, 0.7181], ["Rh", "2b", 0.5, 0, 0.3315], ["As", "2a", 0, 0, 0.6096], ["As", "4e", 0.5, 0.1713, 0.0775]], "relaxed_in": "r²SCAN", "starting_structure": "a calculated one from the Materials Project"}, "values": {"log_moment_slope_with_log_volume": 1.4, "hydrostatic_bulk_modulus_GPa": 116}, "ground_state": {"method": "r²SCAN", "program": "dft", "energy_above_hull_meV_per_atom": 32, "magnetic_order": "ferrimagnetic"}, "notes_on_the_results": {"notes": ["With 2% less and more volume (steps of 0.02 in ln V), and the shape and atoms relaxed, in the same magnetic order, the pressure changes by +2.45 and −2.20 GPa, which is a bulk modulus of 116 GPa. Each 1% of volume changes a by 0.34%, b by 0.37% and c by 0.29%.", "The integral of the spin density's size, which is 1.57 μB per atom, changes by −2.79% when squeezed and by +2.79% when stretched, so d ln m/d ln V is 1.40. The net moment changes by −0.017 and 0.000 μB per formula unit."]}, "run_times": {"this_property": ["r²SCAN relaxation in a fixed cell, 6 runs (9 atoms, 720 k-points, spin-polarised): from 34 s (3 steps) to 71 s (4 steps) on 16 vCPUs, summing to 5.8 min."]}}